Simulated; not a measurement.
{"formula": "Sb2Te3", "space_group": "R-3m", "property": "point defect", "of": {"defect": "I on Te's site", "site": ["Te", "6c", 0, 0, 0.2148]}, "method": {"name": "HSE06 supercell at one k-point, with the atoms relaxed from where r²SCAN+rVV10 left them after a search in PBEsol, and corrected for its size, with r²SCAN+rVV10's changes of energy in a larger supercell of 95 atoms", "program": "VASP 6.6.1, with our DFT code for the band gap and the permittivities, and pydefect 0.10.1 for the correction", "known_error": "Twenty donors' levels were 0.13 eV from measured ones on average, but the eight deeper than 0.1 eV were 0.3 off and the worst 1.2; those tests had no larger supercell and no relaxation in the hybrid."}, "notes": ["A DX centre isn't ruled out, since the search has missed that deep state of charge −1 in other such donors. Only the nearest neighbours are listed, so longer bonds may be left out. An element's sites are numbered in the order in which the structure lists them.", "A shallow level's depth isn't the hybrid's own, since the model takes its mass and permittivity from the study in r²SCAN.", "The remaining notes are on the crystal's structure and ground state.", "The ground state's two gaps alone don't show whether spin–orbit coupling has inverted the bands.", "Without spin–orbit coupling, a narrow gap in r²SCAN+rVV10 of a compound of Sb, Te, Hg or Tl can be too wide as well as too narrow.", "With spin–orbit coupling a gap in r²SCAN+rVV10 is usually too narrow, unless the bands are inverted, so it needn't be nearer the real one than the gap without."], "caution": "Some of these results are doubtful; see the notes after them.", "structure": {"cell": {"a": 4.284, "c": 30.999}, "sites": [["Sb", "6c", 0, 0, 0.3971], ["Te", "3a", 0, 0, 0], ["Te", "6c", 0, 0, 0.2148]], "relaxed_in": "r²SCAN+rVV10", "starting_structure": "a measured one from the Crystallography Open Database"}, "values": {"host_band_gap_eV": 0.45, "stable_charges": [1, 0], "transition_levels": [{"charges": "+1/0", "above_valence_band_eV": 0.45, "below_conduction_band_eV": 0.0, "kind": "shallow donor"}]}, "ground_state": {"method": "r²SCAN+rVV10", "program": "our DFT code", "energy_above_hull_meV_per_atom": 0, "magnetic_order": "none"}, "notes_on_the_results": {"notes": ["Charges from +1 to −1 were calculated, in a supercell of 50 atoms whose images lie 11.3 Å apart. There, at one mean-value k-point, away from Γ, VASP relaxed 17 defect structures with PBEsol, and then, with r²SCAN+rVV10, the best at each charge that the defect held. A relaxation stops, often at its first step in the second functional, once it is predicted to gain under 4 meV more in the first or 8 meV in the second, and that gain is counted. One that runs out of steps may have up to 50 meV left. The size correction (after Kumagai and Oba) uses a static permittivity of 26 to over 200 by axis, from our DFT code's perturbation theory with r²SCAN. That functional gives this crystal a direct gap of only 0.31 eV, so the permittivity is a rough one, from a coarse k-mesh that avoids the points of high symmetry. Each of two sites of Te had its own search through the charges. The numbers here are for the site Te2, on which the defect costs least in r²SCAN+rVV10, to within 0.05 eV, at a charge of +1.", "VASP then relaxed the perfect cell and two of the defect's structures in HSE06, on the same lattice but without dispersion forces. The perfect cell's atoms moved by up to 0.06 Å, which gained 0.09 eV, and the defect's structures were given the same moves beforehand. The valence-band top is the perfect cell's highest level, moved by r²SCAN's step from its k-point to the true top. The gap of 0.45 eV is HSE06's by our DFT code on r²SCAN's structure, plus the 0.01 eV by which relaxing widened it at the cell's k-point. These values leave out spin–orbit coupling, which narrows the ground state's gap by 0.20 eV.", "With r²SCAN+rVV10, VASP also relaxed the states that are stable or nearly so in a larger supercell, of 95 atoms whose images lie 14.9 Å apart, and corrected them likewise. That changed their energies by −0.02 eV at +1. HSE06 wasn't run in that cell, and its energies at those charges are given the same changes.", "As the Fermi level rises through the gap, the defect's charge goes from +1 to 0. (+1/0) is shallow: no deeper state of its electron was found, and a hydrogen-like model with a calculated band mass of 0.27 free-electron masses binds it by under 0.01 eV. No negative state was found to be stable in the gap.", "Counting from the valence-band top, the study from r²SCAN+rVV10's energies, in HSE06's gap of 0.44 eV on r²SCAN's structure, has (+1/0) shallow, under 0.01 eV from the conduction-band bottom by a hydrogen-like model.", "At a charge of +1, it has 3 Sb at 3.24 Å and 3 Te at 3.91 to 3.94 Å, where Te had 3 Sb at 2.98 Å and 3 Te at 3.96 Å.", "In HSE06 some of the charge is in a band at a charge of 0, so that state is left out.", "The defect's own relaxation in HSE06 gained 0.02 eV at +1.", "The levels on the other site are only for information, and are from r²SCAN+rVV10's energies in the first supercell, counted from HSE06's valence-band top. On Te1 it costs 0.05 eV more in mid-gap, and has (+1/0) shallow, under 0.01 eV from the conduction-band bottom by a hydrogen-like model.", "These further numbers aren't settled. A state at a charge of 0 isn't counted, since some of the charge is in a band. If it is counted, then by HSE06's own states, at +1 and 0, (+1/0) lies 0.09 eV inside the conduction band. The energy of so spread an electron depends on the cell. At its one k-point, the perfect crystal's lowest empty level lies 0.14 eV above the conduction-band bottom, and the electron gains up to 0.08 eV by exchange with itself.", "The remaining notes are on the crystal's structure and ground state.", "Learned potentials relaxed some other structures of this formula and put them higher, and DFT didn't calculate them, so one may still be lower."]}, "run_times": {"this_property": ["Our DFT code, r²SCAN single point, 2 runs (5 atoms): 3 s (64 k-points) and 5 s (338 k-points) on 4 vCPUs (AMD EPYC 9R45).", "Our DFT code, r²SCAN single point with band energies (5 atoms, 169 k-points, bands at 88 k-points): 3 s on 16 vCPUs (Intel Xeon).", "Our DFT code, r²SCAN single point with band energies, 4 runs (5 atoms): from 3 s (121 k-points, bands at 4 k-points) to 5 s (169 k-points, bands at 23 k-points) on 4 vCPUs, summing to 16 s.", "Our DFT code, HSE06 single point with band energies (5 atoms, 100 k-points, bands at 8 k-points): 64 s on 16 vCPUs (AMD EPYC).", "Our DFT code, r²SCAN DFPT permittivity and Born charges with their ground state (5 atoms, 50 k-points): 73 s on 4 vCPUs (AMD EPYC).", "Our DFT code, r²SCAN DFPT Γ-point phonons with their ground state (5 atoms, 50 k-points): 2.5 min on 4 vCPUs (AMD EPYC).", "pydefect, finite-size charge corrections, 17 runs: 2 to 5 s each on 4 vCPUs, summing to 49 s.", "Its runs, timed or not, include those on the perfect crystal, and the semilocal search for the defect's structures."]}}